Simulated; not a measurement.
{"formula": "C20H12Ag2O4", "space_group": "C2/c", "property": "spin–orbit splittings at the band edges", "method": {"name": "r²SCAN with spin–orbit coupling", "program": "dft", "known_error": "In our tests on 11 semiconductors with no atom heavier than tellurium, r²SCAN's split-off energies were typically 5% under the measured ones (in Carrier and Wei, arXiv:cond-mat/0403409), while its gaps are usually too narrow, and its spin splittings have had only one test against measurement (Sakano et al., arXiv:1205.3005)."}, "notes": ["The bands, and so the gap, were made self-consistent with spin–orbit coupling, with no atom moved.", "The crystal has an inversion, which with time reversal keeps every level twofold, so no band's spins are split.", "Coordinates of k are in the reciprocal axes of the conventional cell.", "The remaining notes are on the crystal's structure and ground state.", "r²SCAN+rVV10 puts Cu's and Ag's filled d levels too high, so such a compound's gap is typically 0.6 to 1.1 eV too narrow, and can close."], "structure": {"cell": {"a": 16.413, "b": 11.149, "c": 9.262, "beta": 113.12}, "sites": [["Ag", "8f", 0.0132, 0.1447, 0.407], ["H", "8f", 0.1055, 0.4723, 0.9745], ["H", "8f", 0.1354, 0.3714, 0.1798], ["H", "8f", 0.1546, 0.0899, 0.8778], ["H", "8f", 0.1686, 0.4019, 0.6385], ["H", "8f", 0.2274, 0.5025, 0.9006], ["H", "8f", 0.2615, 0.2847, 0.3984], ["C", "4e", 0, 0.381, 0.25], ["C", "4e", 0, 0.5151, 0.25], ["C", "4e", 0, 0.7648, 0.25], ["C", "4e", 0, 0.8988, 0.25], ["C", "8f", 0.0591, 0.4221, 0.8775], ["C", "8f", 0.0621, 0.2971, 0.8788], ["C", "8f", 0.1329, 0.2365, 0.0119], ["C", "8f", 0.1653, 0.2896, 0.1611], ["C", "8f", 0.1737, 0.1306, 0.9926], ["C", "8f", 0.236, 0.24, 0.2854], ["C", "8f", 0.2253, 0.366, 0.7351], ["C", "8f", 0.2423, 0.0791, 0.1183], ["O", "8f", 0.0197, 0.0488, 0.6472], ["O", "8f", 0.0462, 0.3296, 0.3778]], "relaxed_in": "r²SCAN+rVV10", "starting_structure": "a measured one from the Crystallography Open Database"}, "values": {"r²SCAN_gap_without_the_coupling_eV": 2.66, "r²SCAN_gap_with_the_coupling_eV": 2.64, "valence_top_at": "zone-boundary point k = (1, 0, 0)", "conduction_bottom_at": "near k = (0.02, 0.12, −0.01)", "valence_spin_splitting_meV": 0, "valence_spin_splitting_coefficient_α_eV_Å": 0, "conduction_spin_splitting_meV": 0, "conduction_spin_splitting_coefficient_α_eV_Å": 0}, "ground_state": {"method": "r²SCAN+rVV10", "program": "dft", "energy_above_hull_meV_per_atom": 230, "magnetic_order": "none"}, "notes_on_the_results": {"notes": ["Without the coupling, neither edge is a threefold level that lies clear of the other bands, so no split-off energy is given.", "The remaining notes are on the crystal's structure and ground state.", "Its volume ends 6% smaller than in the measured structure from which it began. The calculation leaves out thermal and zero-point expansion."]}, "run_times": {"this_property": ["r²SCAN single point, 2 runs (76 atoms): 9 s (12 k-points) and 21 s (60 k-points) on 16 vCPUs (AMD EPYC).", "r²SCAN single point with band energies, 3 runs (76 atoms, 12 k-points): from 12 s (bands at 9 k-points) to 33 s (bands at 58 k-points) on 16 vCPUs (AMD EPYC), summing to 65 s.", "r²SCAN+SOC single point with band energies (76 atoms, 12 k-points, with a search for the band edges over many further k-points): 39 s on 16 vCPUs (AMD EPYC).", "Together these used 36 vCPU-minutes."]}}